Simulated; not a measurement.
{"formula": "C18H9Cl2N3O3", "space_group": "P-1", "property": "refractive index and optical absorption", "method": {"name": "r²SCAN+rVV10 by independent particles, moved to HSE06's gap, without excitons, local fields, phonons or spin–orbit coupling", "program": "dft", "known_error": "In our tests on three crystals of molecules or rare-gas atoms the refractive index was 6 to 9% too high, partly because their relaxed cells are denser than the measured ones."}, "notes": ["Local fields, which are strong in a molecule or a molecular ion, would lower the index most along its bonds, and can halve the birefringence, though they hardly changed a carbonate's.", "The onsets rest on HSE06's gap, which is too narrow in such crystals, and leave out excitons, which lower a real edge and so take back much of that error, or reverse it. In our two tests, that gap lay 0.3 and 0.4 eV above the measured edge of absorption.", "Coordinates of k are in the reciprocal axes of the conventional cell.", "The remaining notes are on the crystal's structure and ground state.", "In a crystal of molecules, the gap in r²SCAN+rVV10 was typically 35 to 45% narrower than by G₀W₀ in our tests."], "values": {"refractive_index_at_long_wavelengths": 1.79, "electronic_permittivity": 3.2, "refractive_index_at_589_nm": 1.83, "refractive_index_at_589_nm_by_polarisation": {"at 46° from b": 1.63, "at 21° from c": 1.83, "at 46° from a": 2.03}, "birefringence_at_long_wavelengths": 0.358, "birefringence_at_589_nm": 0.403, "abbe_number": 23, "onset_of_direct_absorption_at_1_per_μm_eV": 3.98, "onset_above_band_gap_eV": 0.06, "onset_of_direct_absorption_at_10_per_μm_eV": 4.17, "direct_absorption_at_589_nm_per_μm": 0, "efficiency_of_an_ideal_solar_cell_0.5_μm_thick_by_direct_absorption_percent": 0.0}, "structure": {"cell": {"a": 7.239, "b": 8.989, "c": 12.629, "alpha": 72.92, "beta": 87.84, "gamma": 82.33}, "sites": [["C", "2i", 0.0423, 0.2325, 0.0648], ["C", "2i", 0.0515, 0.385, 0.8715], ["C", "2i", 0.0529, 0.6453, 0.6291], ["C", "2i", 0.1096, 0.6661, 0.152], ["C", "2i", 0.119, 0.8213, 0.9583], ["C", "2i", 0.1249, 0.3362, 0.9787], ["C", "2i", 0.1371, 0.7744, 0.5455], ["C", "2i", 0.1414, 0.7758, 0.4349], ["C", "2i", 0.1789, 0.49, 0.7978], ["C", "2i", 0.1926, 0.7703, 0.0648], ["C", "2i", 0.2035, 0.8939, 0.5762], ["C", "2i", 0.2146, 0.8949, 0.3549], ["C", "2i", 0.2628, 0.4261, 0.6993], ["C", "2i", 0.2755, 0.0144, 0.4967], ["C", "2i", 0.2752, 0.2555, 0.7239], ["C", "2i", 0.2812, 0.0132, 0.387], ["C", "2i", 0.3258, 0.501, 0.8814], ["C", "2i", 0.4453, 0.478, 0.6597], ["H", "2i", 0.0985, 0.3456, 0.3799], ["H", "2i", 0.0997, 0.1951, 0.1476], ["H", "2i", 0.0891, 0.6824, 0.4115], ["H", "2i", 0.1707, 0.6269, 0.2342], ["H", "2i", 0.1882, 0.9021, 0.893], ["H", "2i", 0.2004, 0.8939, 0.6619], ["H", "2i", 0.2209, 0.8965, 0.2688], ["H", "2i", 0.3279, 0.1079, 0.5198], ["H", "2i", 0.3632, 0.3964, 0.0499], ["O", "2i", 0.0995, 0.6412, 0.7383], ["O", "2i", 0.1229, 0.4925, 0.6183], ["O", "2i", 0.4539, 0.58, 0.8575], ["N", "2i", 0.2774, 0.122, 0.7418], ["N", "2i", 0.2832, 0.4084, 0.982], ["N", "2i", 0.4138, 0.4842, 0.3761], ["Cl", "2i", 0.3751, 0.1627, 0.289], ["Cl", "2i", 0.3922, 0.8425, 0.0902]], "relaxed_in": "r²SCAN+rVV10", "starting_structure": "a measured one from the Crystallography Open Database"}, "ground_state": {"method": "r²SCAN+rVV10", "program": "dft", "energy_above_hull_meV_per_atom": 383, "magnetic_order": "none"}, "notes_on_the_results": {"notes": ["Every transition is moved up by 0.84 eV, which makes the least direct gap 3.98 eV, as in HSE06. The band gap in HSE06 is 3.92 eV, and without phonons nothing is absorbed between the two.", "The transition across r²SCAN+rVV10's least direct gap, at the zone-boundary point k = (0.5, 0, −0.5), is weak: its Kane energy 2|p|²/m is 0.36 eV, as a mean over polarisations. That is summed over the 2 transitions within about 0.03 eV of the lowest. The first transition at that point whose mean Kane energy is 1 eV or more lies 0.97 eV higher.", "Some polarisation reaches 1 per μm at 3.98 eV, and at 4.90 eV all of them do, a spread of 0.92 eV. The first polarisation lies at 18° from a and the last at 47° from a, 63° apart. In between, the strongest absorption falls back to 1.7 per μm, at 4.73 eV.", "Up to 11 eV, the mean ε₂, smoothed by 0.1 eV, has 5 peaks, of which the lowest in energy and the most prominent are 0.79 at 4.2 eV, 3.3 at 5.2 eV, 3.6 at 6.1 eV and 2.2 at 8.3 eV."]}, "run_times": {"this_property": ["HSE06 single point with band energies (70 atoms, 8 k-points, bands at 4 k-points): 31 s on 32 vCPUs (Intel Xeon).", "r²SCAN+rVV10 single point with independent-particle optics (70 atoms, 24 k-points, 308 bands, k·p interpolation between the k-points): 1.9 min on 16 vCPUs (Intel Xeon).", "r²SCAN+rVV10 single point with independent-particle optics (70 atoms, 24 k-points, 1 k-point for the optics, 101 empty bands): 55 s on 16 vCPUs (Intel Xeon).", "Together these used 61 vCPU-minutes."]}}